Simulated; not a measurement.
{"formula": "LiAc2MoO6", "space_group": "P2_1/c", "property": "magnetic ordering temperature, exchange couplings and magnons", "method": {"name": "r²SCAN+U (U = 2.7 eV on Mo) fit to collinear orders' energies, with a classical Monte Carlo", "program": "The DFT code and UppASD 6.0.2", "known_error": "On oxides and fluorides with a U it was mostly too low, and came within a quarter of the measured ordering temperature for 7 of 9 in our first test but only 1 of 11 in a second, where it gave 0.1 to 2 times the measured one, and it was far too high for a ferromagnetic iodide."}, "notes": ["The couplings are from the energies of collinear orders, with the relaxed crystal held. 17 runs were made, in cells of up to 40 atoms. The k-meshes have 16 to 36 points.", "The Curie–Weiss temperature is much rougher than an ordering temperature, and can have the wrong sign where couplings compete.", "A coupling's neighbours are the number of such pairs that an atom of its first site has, on average.", "With the same couplings, quantum spins S would have mean-field and Curie–Weiss temperatures (S + 1)/S times as large as these classical ones.", "With a U the couplings and magnons may still be too strong. Classical spins order too low, which can hide that in the temperature.", "The values leave out spin–orbit coupling.", "The remaining notes are on the crystal's structure and ground state.", "The gap in r²SCAN+U may be too narrow, but a U on Mo or W can also open a gap in a crystal that is really a metal.", "r²SCAN+U can choose the wrong magnetic order, or give one to a crystal that really has none.", "A U can give moments to a compound with one d electron that really has none, as it does the metal SrVO₃, and VO₂, whose ions really pair."], "caution": "Some of these results are doubtful; see the notes after them.", "values": {"curie_temperature_K": 9.3, "mean_field_temperature_K": 12, "curie_weiss_temperature_K": 12, "model_keeps_the_order": true, "magnon_bandwidth_meV": 8.7, "spin_wave_stiffness_meV_Å2": 32, "exchange_stiffness_pJ_per_m": 0.1, "mean_spins_with_what_they_induce_μB": {"Mo": 1.0}, "chief_couplings": [{"pair": "Mo–Mo", "distance_Å": 5.63, "neighbours": 2, "J_meV": 0.26}, {"pair": "Mo–Mo", "distance_Å": 5.69, "neighbours": 4, "J_meV": 0.14}, {"pair": "Mo–Mo", "distance_Å": 5.73, "neighbours": 4, "J_meV": 0.33}, {"pair": "Mo–Mo", "distance_Å": 5.73, "neighbours": 2, "J_meV": 0.32}]}, "structure": {"cell": {"a": 5.724, "b": 5.634, "c": 9.977, "beta": 125.5}, "sites": [["Li", "2a", 0, 0, 0], ["Ac", "4e", 0.2504, 0.0293, 0.7466], ["Mo", "2d", 0.5, 0, 0.5], ["O", "4e", 0.1918, 0.0056, 0.2585], ["O", "4e", 0.2598, 0.71, 0.0348], ["O", "4e", 0.3303, 0.2329, 0.0351]], "relaxed_in": "r²SCAN+U (U = 2.7 eV on Mo)", "starting_structure": "a guess, made by putting other elements into another crystal's structure, and relaxing or resizing it with learned potentials"}, "ground_state": {"method": "r²SCAN+U", "program": "dft", "energy_above_hull_meV_per_atom": 0, "magnetic_order": "ferromagnetic"}, "notes_on_the_results": {"notes": ["They are fitted to E = −Σ J e·e over pairs of unit vectors, so a positive J favours parallel spins. There are 6 couplings, out to 8.1 Å, which take in those of longer bonds. Of the couplings, 2 are too small to tell from none, and taken as none. The fit has no separate term for one bond within that reach, at 8.03 Å, so its coupling is either missing or taken in by others. The fit misses the energies by 0.03 meV per spin, where those energies span 2.1 meV per spin. So large a misfit could hide weak couplings that matter, so the results are rough.", "All of one atom's couplings add up to: Mo +3.06 meV.", "In the model this order is stable against every small turn, so no spiral, canting or other order lies lower.", "The magnons are from linear spin-wave theory without anisotropy. Their stiffness is the geometric mean of three principal values that run from 24 to 44 meV Å²."]}, "run_times": {"this_property": ["r²SCAN+U single point, 16 runs (spin-polarised): from 33 s (40 atoms, 16 k-points) to 2.6 min (40 atoms, 18 k-points) on 16 vCPUs, summing to 19 min.", "r²SCAN+U single point (20 atoms, 36 k-points, spin-polarised): 74 s on 4 vCPUs (Intel Xeon).", "UppASD, classical Heisenberg Monte Carlo temperature scan with the model's ground state and spin waves (2 spins and 12 couplings per cell, supercells of some thousands of spins): 23 s on 16 vCPUs (AMD EPYC).", "Together these used 5.3 vCPU-hours."]}}